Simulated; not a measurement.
{"material": "amorphous SiO₂/largely crystalline HfO₂ with an oxide layer of 75% Yb and 25% Ba", "family": "dipole layers between amorphous silica and largely crystalline hafnia", "design": {"dopant": "Ba", "codopant": "Yb", "share": 75}, "added_cations_1e14_per_cm2": {"Ba": 1.81, "Yb": 5.44}, "method": "Learned potentials made this structure. NEP89 quenched the two films, and PET-MAD relaxed them, and then, with every mass set to 25 u, melted the middle of the stack at 5000 K, held it at 3200 K for 4.5 ps, cooled it to 1400 K in 9 ps and then to 100 K, and relaxed it. r²SCAN in VASP at 420 eV (PAW, Γ point, dipole correction) then relaxed it for up to 12 steps, towards 0.12 eV/Å. Atoms tagged 0 stayed where the potentials put them, and those tagged 2 moved as one body. A threshold shift is the vacuum step of a blank, which is the same stack with a layer of HfO₂, less this stack's. The learned potential is poor for open 4f shells, so it melted Lu in place of Yb, and only the DFT relaxation tells the two apart. There Yb is trivalent, with its 4f electrons held in the core, so their levels are left out of the gap. Our DFT code has no PAW file of Eu, Gd or Yb with 4f in the core, so VASP calculated these cells. The undoped ones are our DFT code's.", "check_against_measurements": "This method missed its check: for six elements, differences between mean shifts were 0.32 V off, where 0.25 was allowed and predicting no change gives 0.44. That supports a large change's direction, and not its size. The other quantities are unchecked. No measured shift was compared for Ba. No measured shift was compared for Yb.", "limits": "There is no silicon channel, gate metal or fixed charge, and the layer was put at the interface by hand. The potentials have no explicit long-range electrostatics. PET-MAD's energies favour large dipoles more than r²SCAN's do, so it probably exaggerates differences between layers. The slab's free faces can set its gap. The melt's height is fixed by an assumed volume for each oxide, which the added thickness mostly repeats.", "note": "This is one small glass. Its step scatters from glass to glass by 0.6 to 1.2 V, depending on the layer, so only the mean of many is a prediction. A state's shares are of its weight inside VASP's PAW spheres, and another division would give other shares.", "zero_of_the_shifts": "The blank only adds HfO₂ to HfO₂, which should shift nothing, yet its vacuum step lies 0.26 ± 0.05 V from that of the stack with no layer, for an unknown cause. So the zero of these shifts is unsure by about that much, and those from the blank were mostly more negative than the measured ones.", "threshold_shift_of_all_cells_V": {"mean": -0.688, "standard_error": 0.084, "cells": 128, "mean_from_the_stack_with_no_layer": -0.423}, "r2SCAN": {"vacuum_step_hafnia_less_silica_eV": -1.166, "slab_gap_eV": 4.214, "highest_filled_state_shares": {"O": 0.95, "Si": 0.0, "Hf": 0.0, "Yb": 0.05, "Ba": 0.0}, "lowest_empty_state_shares": {"O": 0.37, "Si": 0.1, "Hf": 0.1, "Yb": 0.34, "Ba": 0.09}, "threshold_shift_V": -0.46, "largest_force_left_eV_per_angstrom": 0.106, "dopants": {"Ba": {"effective_coordination_number": 4.91, "oxygen_bond_angstrom": 2.749, "share_of_its_oxygens_on_Si": 0.64, "share_of_its_oxygens_on_Hf": 0.55}, "Yb": {"effective_coordination_number": 5.08, "oxygen_bond_angstrom": 2.207, "share_of_its_oxygens_on_Si": 0.68, "share_of_its_oxygens_on_Hf": 0.4}}, "Si_O_Si_bridges": 40, "oxygens_on_one_Si": 16, "O_O_bonds": 0}, "structure_from_the_learned_potentials": {"cell_angstrom": [10.5, 10.5, 29.0], "elements": "O O O Si O Si Si Si O O O O O O Si O Si Si O O O O O O Si O Si O O Si Si Si O Si O O O Si Si O O O O O O O O Si O O O Si O Si O O O O O O Si O Si O Si O Si O Si O Si O O O O O O O Hf O O O O O O Hf Hf Hf O Hf O Hf O O Hf O O O O O O O O O O Hf O O Hf O O O O Hf O Hf Hf O O O O Hf O Hf O O Hf O O O Hf Hf O O Hf Hf Hf Hf O Hf Hf O O Hf Yb Yb Yb O O O Yb O Yb Ba Ba O O O O Yb O O O", "tags": "1010001111111110011110001100010101011111001110111010111000000010011100001121121121221222111112221212112112221122111122222121122111112122222122211111111111111111111", "positions_angstrom": [[5.561, 6.692, 13.24], [4.009, 0.845, 5.638], [8.618, 9.629, 17.992], [4.506, 9.771, 5.753], [3.148, 3.468, 6.106], [2.521, 4.906, 6.702], [1.65, 2.506, 10.854], [9.387, 2.935, 9.124], [3.505, 0.03, 13.03], [7.82, 5.61, 10.586], [8.968, 4.694, 12.629], [2.068, 2.228, 14.802], [0.366, 2.752, 9.849], [4.465, 7.759, 16.373], [5.107, 0.186, 13.322], [4.399, 2.02, 7.998], [7.486, 9.611, 5.944], [4.463, 3.028, 9.34], [9.52, 8.459, 10.219], [3.792, 0.058, 10.426], [8.011, 8.037, 12.874], [7.993, 0.663, 5.803], [10.472, 0.589, 6.188], [8.596, 8.468, 5.53], [5.33, 0.534, 10.441], [8.391, 2.986, 10.406], [9.773, 7.464, 6.086], [3.448, 8.718, 5.042], [9.188, 4.302, 8.216], [2.721, 10.27, 11.596], [3.411, 1.947, 6.701], [7.901, 4.234, 11.354], [0.634, 7.739, 5.197], [9.137, 9.668, 16.388], [2.069, 1.305, 7.359], [3.502, 6.672, 10.259], [0.772, 4.374, 14.482], [6.631, 7.775, 13.675], [2.051, 3.662, 13.847], [5.957, 0.326, 11.933], [2.666, 6.396, 5.994], [0.243, 10.16, 8.583], [5.735, 9.256, 13.875], [2.986, 2.924, 10.024], [8.817, 2.537, 14.255], [9.349, 5.873, 6.013], [6.102, 9.967, 9.56], [2.049, 7.369, 10.711], [1.514, 7.988, 9.32], [8.902, 1.745, 8.082], [5.509, 2.108, 10.188], [9.834, 4.478, 6.727], [1.736, 3.295, 12.26], [8.001, 3.838, 13.735], [5.449, 1.379, 14.285], [1.863, 9.152, 6.882], [10.144, 7.732, 7.663], [6.03, 9.548, 5.172], [9.42, 3.087, 5.922], [0.948, 4.583, 6.876], [9.185, 1.55, 6.481], [3.348, 5.159, 8.059], [4.438, 6.046, 9.079], [7.209, 9.273, 7.507], [2.166, 7.961, 5.768], [2.302, 8.723, 11.668], [0.033, 8.586, 8.99], [6.948, 3.474, 12.484], [1.078, 0.036, 7.243], [4.611, 9.432, 7.351], [5.838, 8.989, 8.305], [5.655, 7.423, 8.694], [0.643, 2.547, 18.155], [0.921, 6.504, 11.427], [1.685, 4.266, 23.906], [5.928, 9.458, 18.249], [8.371, 0.687, 20.029], [4.124, 0.757, 23.956], [9.883, 0.855, 18.626], [8.674, 2.476, 18.323], [1.72, 2.52, 21.949], [6.928, 7.434, 15.29], [1.684, 0.766, 23.902], [6.936, 7.761, 23.906], [0.579, 0.832, 20.257], [5.561, 4.26, 22.432], [0.313, 4.263, 22.43], [8.229, 6.01, 23.53], [0.596, 4.213, 20.236], [7.241, 2.512, 19.823], [5.824, 7.774, 20.254], [4.496, 7.628, 18.508], [4.899, 4.181, 16.502], [4.126, 4.259, 23.956], [5.561, 0.759, 22.434], [9.374, 0.762, 23.958], [3.085, 0.79, 20.025], [1.722, 9.511, 21.948], [9.804, 8.144, 16.321], [9.377, 4.261, 23.956], [0.584, 7.779, 20.32], [3.094, 7.69, 20.068], [9.692, 2.514, 22.14], [7.963, 9.992, 15.368], [0.559, 6.081, 18.39], [8.228, 9.509, 23.532], [9.698, 9.514, 22.142], [4.444, 2.509, 22.143], [7.18, 9.527, 19.849], [3.36, 9.44, 18.33], [6.971, 6.012, 21.947], [9.696, 6.012, 22.137], [0.663, 9.475, 18.389], [4.535, 0.77, 18.57], [8.386, 7.852, 19.982], [9.802, 4.291, 18.553], [8.226, 2.511, 23.533], [4.446, 9.508, 22.14], [6.972, 9.506, 21.949], [6.936, 4.263, 23.903], [1.686, 7.76, 23.9], [9.916, 7.774, 18.646], [1.722, 6.008, 21.944], [2.004, 5.944, 19.826], [3.128, 4.191, 20.018], [4.446, 6.009, 22.14], [0.31, 0.765, 22.433], [5.827, 0.675, 20.281], [4.433, 0.454, 16.51], [5.854, 4.279, 20.249], [2.03, 9.467, 19.888], [1.993, 2.532, 19.755], [9.378, 7.759, 23.953], [8.33, 4.354, 19.951], [0.313, 7.76, 22.428], [5.564, 7.758, 22.433], [2.977, 6.008, 23.528], [2.976, 2.511, 23.531], [4.126, 7.758, 23.957], [7.185, 6.07, 19.802], [2.977, 9.508, 23.53], [6.97, 2.51, 21.95], [6.933, 0.76, 23.903], [4.626, 4.237, 18.509], [4.11, 2.455, 15.597], [5.062, 5.794, 15.116], [5.949, 9.412, 16.109], [8.538, 6.204, 18.095], [10.184, 0.448, 16.407], [3.349, 5.941, 18.255], [9.281, 6.833, 11.515], [5.138, 4.566, 9.462], [8.645, 6.162, 15.973], [2.216, 9.458, 16.058], [8.455, 0.332, 12.784], [7.344, 4.81, 14.84], [3.366, 2.48, 18.084], [5.866, 2.416, 18.397], [5.877, 6.032, 18.3], [10.494, 2.75, 15.629], [9.635, 4.396, 16.562], [1.564, 0.894, 11.334], [3.529, 4.277, 14.18]]}, "structure_after_r2SCAN": {"cell_angstrom": [10.5, 10.5, 29.0], "elements": "O O O Si O Si Si Si O O O O O O Si O Si Si O O O O O O Si O Si O O Si Si Si O Si O O O Si Si O O O O O O O O Si O O O Si O Si O O O O O O Si O Si O Si O Si O Si O Si O O O O O O O Hf O O O O O O Hf Hf Hf O Hf O Hf O O Hf O O O O O O O O O O Hf O O Hf O O O O Hf O Hf Hf O O O O Hf O Hf O O Hf O O O Hf Hf O O Hf Hf Hf Hf O Hf Hf O O Hf Yb Yb Yb O O O Yb O Yb Ba Ba O O O O Yb O O O", "tags": "1010001111111110011110001100010101011111001110111010111000000010011100001121121121221222111112221212112112221122111122222121122111112122222122211111111111111111111", "positions_angstrom": [[5.606, 6.595, 13.224], [4.009, 0.845, 5.638], [8.646, 9.57, 17.986], [4.506, 9.771, 5.753], [3.148, 3.468, 6.106], [2.521, 4.906, 6.702], [1.666, 2.5, 10.838], [9.398, 2.932, 9.122], [3.527, -0.02, 13.007], [7.791, 5.563, 10.623], [8.976, 4.667, 12.661], [2.101, 2.151, 14.766], [0.386, 2.753, 9.827], [4.467, 7.694, 16.362], [5.126, 0.114, 13.303], [4.399, 2.02, 7.998], [7.486, 9.611, 5.944], [4.478, 3.028, 9.337], [9.537, 8.435, 10.222], [3.813, 0.053, 10.404], [8.046, 7.976, 12.893], [7.993, 0.663, 5.803], [10.472, 0.589, 6.188], [8.596, 8.468, 5.53], [5.351, 0.534, 10.432], [8.424, 2.965, 10.42], [9.773, 7.464, 6.086], [3.448, 8.718, 5.042], [9.188, 4.302, 8.216], [2.736, 10.259, 11.565], [3.411, 1.947, 6.701], [7.912, 4.186, 11.384], [0.634, 7.739, 5.197], [9.141, 9.605, 16.383], [2.069, 1.305, 7.359], [3.509, 6.67, 10.25], [0.845, 4.324, 14.525], [6.652, 7.699, 13.664], [2.092, 3.6, 13.836], [5.968, 0.308, 11.922], [2.666, 6.396, 5.994], [0.243, 10.16, 8.583], [5.757, 9.175, 13.827], [3.005, 2.928, 10.024], [8.875, 2.507, 14.296], [9.349, 5.873, 6.013], [6.119, 9.968, 9.55], [2.051, 7.352, 10.692], [1.517, 7.964, 9.297], [8.902, 1.745, 8.082], [5.529, 2.109, 10.183], [9.834, 4.478, 6.727], [1.728, 3.282, 12.251], [8.035, 3.787, 13.767], [5.486, 1.266, 14.314], [1.863, 9.152, 6.882], [10.144, 7.732, 7.663], [6.03, 9.548, 5.172], [9.42, 3.087, 5.922], [0.948, 4.583, 6.876], [9.185, 1.55, 6.481], [3.348, 5.159, 8.059], [4.45, 6.044, 9.077], [7.209, 9.273, 7.507], [2.166, 7.961, 5.768], [2.293, 8.72, 11.627], [0.04, 8.581, 8.988], [6.996, 3.382, 12.517], [1.078, 0.036, 7.243], [4.611, 9.432, 7.351], [5.838, 8.989, 8.305], [5.655, 7.423, 8.694], [0.655, 2.475, 18.1], [0.926, 6.486, 11.418], [1.708, 4.194, 23.853], [5.953, 9.389, 18.208], [8.377, 0.622, 19.989], [4.147, 0.685, 23.903], [9.888, 0.798, 18.608], [8.698, 2.423, 18.324], [1.744, 2.448, 21.897], [6.929, 7.379, 15.285], [1.707, 0.694, 23.85], [6.96, 7.689, 23.854], [0.592, 0.774, 20.214], [5.585, 4.188, 22.38], [0.337, 4.191, 22.378], [8.253, 5.937, 23.478], [0.607, 4.134, 20.193], [7.253, 2.451, 19.788], [5.838, 7.709, 20.211], [4.508, 7.552, 18.491], [4.913, 4.114, 16.496], [4.15, 4.187, 23.904], [5.585, 0.686, 22.381], [9.398, 0.69, 23.906], [3.09, 0.727, 19.985], [1.746, 9.439, 21.896], [9.803, 8.084, 16.303], [9.401, 4.189, 23.903], [0.602, 7.714, 20.287], [3.102, 7.611, 20.032], [9.716, 2.442, 22.088], [7.945, 9.929, 15.387], [0.563, 6.022, 18.378], [8.251, 9.437, 23.479], [9.721, 9.442, 22.09], [4.468, 2.437, 22.09], [7.192, 9.466, 19.811], [3.391, 9.363, 18.334], [6.995, 5.94, 21.894], [9.719, 5.94, 22.084], [0.684, 9.4, 18.365], [4.543, 0.696, 18.552], [8.396, 7.798, 19.956], [9.803, 4.238, 18.542], [8.25, 2.439, 23.481], [4.47, 9.436, 22.088], [6.996, 9.434, 21.897], [6.96, 4.191, 23.85], [1.709, 7.688, 23.847], [9.928, 7.712, 18.64], [1.746, 5.936, 21.891], [2.02, 5.872, 19.789], [3.133, 4.116, 19.975], [4.47, 5.937, 22.088], [0.334, 0.693, 22.38], [5.837, 0.592, 20.242], [4.405, 0.372, 16.504], [5.865, 4.209, 20.213], [2.048, 9.393, 19.855], [2.007, 2.463, 19.706], [9.401, 7.687, 23.9], [8.329, 4.299, 19.917], [0.337, 7.688, 22.375], [5.588, 7.686, 22.381], [3.001, 5.936, 23.476], [3.0, 2.439, 23.479], [4.15, 7.686, 23.904], [7.198, 6.012, 19.768], [3.001, 9.436, 23.478], [6.993, 2.438, 21.898], [6.957, 0.688, 23.85], [4.638, 4.172, 18.487], [4.126, 2.374, 15.617], [5.071, 5.709, 15.105], [5.924, 9.345, 16.082], [8.554, 6.148, 18.093], [10.192, 0.38, 16.387], [3.364, 5.87, 18.237], [9.276, 6.8, 11.494], [5.146, 4.564, 9.448], [8.65, 6.104, 15.974], [2.221, 9.376, 16.057], [8.431, 0.33, 12.875], [7.345, 4.75, 14.86], [3.384, 2.407, 18.051], [5.877, 2.34, 18.377], [5.888, 5.958, 18.275], [10.564, 2.705, 15.677], [9.649, 4.349, 16.559], [1.59, 0.892, 11.315], [3.582, 4.189, 14.161]]}, "run_times": ["melt and quench of 2 cells with the learned potential PET-MAD, 64 runs (163 atoms): 3,443 to 9,035 s each on 4 vCPUs (AMD EPYC, Intel Xeon).", "r²SCAN relaxation in VASP, 128 runs (163 atoms): 1,469 to 5,126 s each on 16 vCPUs (AMD EPYC, Intel Xeon).", "HSE06 single point in VASP, 4 runs (163 atoms): 1,320 to 2,649 s each on 16 vCPUs (AMD EPYC, Intel Xeon)."]}